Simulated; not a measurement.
{"formula": "Sn3AsSe6", "space_group": "P2_1/m", "property": "plasma frequency and Fermi velocity", "method": {"name": "r²SCAN+rVV10", "program": "The DFT code and BoltzTraP2 26.3.1", "known_error": "In our tests on 28 metals, its plasma frequencies missed the measured ones by 13% in the median and were mostly too high, most of all in the magnets Fe and FeSn, at 1.7 and 2.6 times the measured."}, "notes": ["BoltzTraP2 interpolated the bands from 295 irreducible k-points. The sums over the Fermi surface are at 300 K, without spin–orbit coupling. The plasma frequency is Drude's, unscreened. All electrons are taken to have one mean free path λ, which isn't calculated. Correlations that make electrons heavier are left out."], "values": {"plasma_frequency_eV": 1.63, "rms_fermi_velocity_1e5_m_per_s": 2.83, "resistivity_times_mean_free_path_1e-16_ohm_m2": 56.9, "lowest_plasma_frequency_eV": 1.04, "highest_plasma_frequency_eV": 2.11, "resistivity_times_mean_free_path_along_best_axis_1e-16_ohm_m2": 32.6, "resistivity_times_mean_free_path_along_worst_axis_1e-16_ohm_m2": 124}, "structure": {"cell": {"a": 9.443, "b": 3.892, "c": 14.243, "beta": 97.83}, "sites": [["Sn", "2e", 0.0499, 0.25, 0.1529], ["Sn", "2e", 0.4435, 0.25, 0.7263], ["Sn", "2e", 0.8504, 0.25, 0.4268], ["As", "2e", 0.6588, 0.25, 0.9529], ["Se", "2e", 0.1414, 0.25, 0.439], ["Se", "2e", 0.1507, 0.25, 0.7091], ["Se", "2e", 0.1654, 0.25, 0.9826], ["Se", "2e", 0.5395, 0.25, 0.1162], ["Se", "2e", 0.5586, 0.25, 0.4068], ["Se", "2e", 0.7514, 0.25, 0.7833]], "relaxed_in": "r²SCAN+rVV10", "starting_structure": "a calculated one from the Alexandria database"}, "ground_state": {"method": "r²SCAN+rVV10", "program": "dft", "energy_above_hull_meV_per_atom": 72, "magnetic_order": "none"}, "notes_on_the_results": {"notes": ["The plasma frequency is 2.11 eV along b, 1.56 along [101] and 1.04 at 22° from [10−1], with a root mean square of 1.63. On their own k-mesh, these sums have 0.33 states per eV and atom at the Fermi level.", "The resistivity times λ is 32.6 × 10⁻¹⁶ Ω m² along b, 71.5 at 6° from [101] and 124 at 17° from [10−1], with a harmonic mean of 56.9."]}, "run_times": {"this_property": ["r²SCAN+rVV10 single point with band energies, 5 runs (20 atoms, 96 k-points): from 20 s (bands at 44 k-points) to 79 s (bands at 320 k-points) on 16 vCPUs (AMD EPYC), summing to 4.2 min.", "BoltzTraP2, band interpolation and Boltzmann transport, 3 runs (20 atoms, 4 bands): from 2 s (44 irreducible k-points) to 3 s (295 irreducible k-points) on 4 vCPUs (AMD EPYC), summing to 8 s.", "Together these used 67 vCPU-minutes."]}}